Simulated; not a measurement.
{"formula": "ZnSb2", "space_group": "P2_1/c", "property": "refractive index and optical absorption", "method": {"name": "r²SCAN+rVV10 by independent particles, moved to HSE06's gap, without excitons, local fields, phonons or spin–orbit coupling", "program": "dft", "known_error": "In our tests on 54 crystals with direct gaps over 1.2 eV, it missed the refractive index measured below the gap by 3% on average, while Abbe numbers were about a quarter too high, and absorption near the edge was often only half the measured."}, "notes": ["If p, d or f levels of Sb form a band edge, spin–orbit coupling mixes them, which can shrink the spread between polarisations.", "The remaining notes are on the crystal's structure and ground state.", "Without spin–orbit coupling, a narrow gap in r²SCAN+rVV10 of a compound of Sb, Te, Hg or Tl can be too wide as well as too narrow."], "caution": "Some of these results are doubtful; see the notes after them.", "values": {"refractive_index_at_long_wavelengths": 3.64, "electronic_permittivity": 13.3, "refractive_index_at_589_nm": 4.3, "refractive_index_at_589_nm_by_polarisation": {"at 3° from c": 4.19, "along b": 4.3, "nearly perpendicular to the bc plane": 4.42}, "birefringence_at_long_wavelengths": 0.239, "birefringence_at_589_nm": 0.232, "abbe_number": null, "onset_of_direct_absorption_at_1_per_μm_eV": 1.05, "onset_above_band_gap_eV": 0.17, "onset_of_direct_absorption_at_10_per_μm_eV": 1.77, "direct_absorption_at_589_nm_per_μm": 23, "efficiency_of_an_ideal_solar_cell_0.5_μm_thick_by_direct_absorption_percent": 26.2}, "structure": {"cell": {"a": 10.102, "b": 8.443, "c": 8.788, "beta": 102.55}, "sites": [["Zn", "4e", 0.0888, 0.2488, 0.397], ["Zn", "4e", 0.3857, 0.5993, 0.7217], ["Sb", "4e", 0.0509, 0.7461, 0.3879], ["Sb", "4e", 0.241, 0.5065, 0.9247], ["Sb", "4e", 0.2441, 0.5024, 0.4458], ["Sb", "4e", 0.398, 0.5849, 0.2235]], "relaxed_in": "r²SCAN+rVV10", "starting_structure": "a guess, made by putting other elements into another crystal's structure, and relaxing or resizing it with learned potentials"}, "ground_state": {"method": "r²SCAN+rVV10", "program": "dft", "energy_above_hull_meV_per_atom": 0, "magnetic_order": "none"}, "notes_on_the_results": {"notes": ["Every transition is moved up by 0.34 eV, which makes the least direct gap 0.90 eV, as in HSE06. That is also its band gap, to within 0.02 eV.", "The transition across r²SCAN+rVV10's least direct gap, at Γ, is allowed: its Kane energy 2|p|²/m is 1.67 eV, as a mean over polarisations.", "Some polarisation reaches 1 per μm at 0.93 eV, and at 1.46 eV all of them do, a spread of 0.53 eV. The first polarisation lies at 3° from c and the last along b, 90° apart.", "Up to 8 eV, the mean ε₂, smoothed, has a peak of 19 at 3.3 eV.", "Light of 589 nm lies above the direct gap, so the index there is the real part of a complex one, which we haven't tested and which can change fast with the wavelength. The mean index doesn't rise from 656 nm to 486, where it is 4.42 and 4.27, so it has no Abbe number.", "Sunlight (AM1.5G) offers 52.1 mA/cm² above the band gap of 0.89 eV, of which a film 500 nm thick on a mirror, with no reflection at its front, absorbs 47.7. With only the radiative loss of a perfect absorber with that gap, a film's efficiency would be 26.2%.", "Spin–orbit coupling, which is left out, narrows the least direct gap by 0.10 eV, and may move the onsets by as much.", "The onsets share the error of HSE06's gap. In our tests on 27 semiconductors to which it gave under 1 eV, HSE06 missed the measured gap by 0.2 eV on average."]}, "run_times": {"this_property": ["HSE06 single point with band energies (24 atoms, 18 k-points, bands at 4 k-points): 52 s on 32 vCPUs (AMD EPYC).", "r²SCAN+rVV10 single point with independent-particle optics, 2 runs (24 atoms, 54 k-points): 51 s (1 k-point for the optics, 38 empty bands) and 59 min (128 empty bands) on 16 vCPUs (AMD EPYC).", "Together these used 16 vCPU-hours."]}}